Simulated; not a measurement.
{"formula": "Sr2LaSbO6", "space_group": "Fm-3m", "property": "refractive index and optical absorption", "method": {"name": "r²SCAN by independent particles, moved to HSE06's gap, without excitons, local fields, phonons or spin–orbit coupling", "program": "dft", "known_error": "In our tests on 54 crystals with direct gaps over 1.2 eV, it missed the refractive index measured below the gap by 3% on average, while Abbe numbers were about a quarter too high, and absorption near the edge was often only half the measured."}, "notes": ["If p, d or f levels of Sb form a band edge, spin–orbit coupling mixes them, which can brighten a weak or forbidden transition, though not one that parity forbids. r²SCAN misplaces the f levels of La, so the transitions from or to them are unreliable.", "The remaining notes are on the crystal's structure and ground state.", "The gap in r²SCAN is typically 20 to 30% too narrow, by our tests."], "caution": "The crystal's structure or ground state is in some doubt; see the notes after the results.", "values": {"refractive_index_at_long_wavelengths": 1.88, "electronic_permittivity": 3.55, "refractive_index_at_589_nm": 1.92, "abbe_number": 41, "onset_of_direct_absorption_at_1_per_μm_eV": 6.04, "onset_above_band_gap_eV": 0.94, "onset_of_direct_absorption_at_10_per_μm_eV": 6.73, "direct_absorption_at_589_nm_per_μm": 0, "efficiency_of_an_ideal_solar_cell_0.5_μm_thick_by_direct_absorption_percent": 0.0}, "structure": {"cell": {"a": 8.568}, "sites": [["Sr", "8c", 0.25, 0.25, 0.25], ["La", "4a", 0, 0, 0], ["Sb", "4b", 0.5, 0.5, 0.5], ["O", "24e", 0.2699, 0, 0]], "relaxed_in": "r²SCAN", "starting_structure": "a calculated one from the Materials Project"}, "ground_state": {"method": "r²SCAN", "program": "dft", "energy_above_hull_meV_per_atom": 104, "magnetic_order": "none"}, "notes_on_the_results": {"notes": ["Every transition is moved up by 0.80 eV, which makes the least direct gap 5.09 eV, as in HSE06. That is also its band gap.", "The transition across r²SCAN's least direct gap, at Γ, is forbidden or nearly so: its Kane energy 2|p|²/m is under 0.01 eV. The first transition at that point whose mean Kane energy is 1 eV or more lies 0.94 eV higher.", "Direct absorption that is under 1 per μm, but can still matter in a thick piece, begins at the least direct gap of 5.09 eV.", "Up to 12 eV, the mean ε₂, smoothed by 0.1 eV, has a peak of 8.0 at 7.9 eV.", "The onsets share the error of HSE06's gap. In our tests on crystals other than halides to which it gave 4 to 6 eV, HSE06 missed 14 measured band gaps by 0.4 eV on average, nearly always too narrow, and 28 edges of absorption by as much, either way.", "The remaining notes are on the crystal's structure and ground state.", "The crystal lies 104 meV per atom above another structure of this formula, one from the Materials Project in space group P2_1/c."]}, "run_times": {"this_property": ["HSE06 single point with band energies (10 atoms, 3×3×3 k-mesh, bands at 3 k-points): 4 s on 16 vCPUs (AMD EPYC).", "r²SCAN single point with independent-particle optics (10 atoms, 5×5×5 k-mesh, 96 bands, k·p interpolation between the k-points): 30 s on 4 vCPUs (Intel Xeon).", "r²SCAN single point with independent-particle optics (10 atoms, 5×5×5 k-mesh, 1 k-point for the optics, 41 empty bands): 7 s on 4 vCPUs (Intel Xeon).", "Together these used 3.5 vCPU-minutes."]}}